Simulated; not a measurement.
{"material": "amorphous B₇₄H₂₆ at 1.725 g/cm³", "family": "covalent amorphous films", "design": {"base": "B", "second": "H", "second_percent": 26, "third": null, "third_percent": 0, "fourth": null, "fourth_percent": 0, "packing": 81}, "nominal_atomic_percent": {"B": 74.0, "H": 26.0}, "method": "Learned potentials (NEPs) cooled 6 melts of about 121 atoms (starting temperature 1900 to 2300 K) at 4.6 to 19 K/ps, at the design's density. Of several coolings of each, the amorphous one of lowest energy was annealed by the learned potential PET-MAD. The amorphous ones were 6 from NEP89. r²SCAN+rVV10 then relaxed each glass's atoms at 0 K. Springs hindered gas molecules from forming while it was hot, and where there is Si they also hinder any O from bonding to C or H. The density is an input. So fast a quench leaves far more dangling bonds than a real film has, and the composition may really crystallise or unmix. VASP then calculated the cells in r²SCAN+rVV10 at one k-point, without spin. A cell counts as relaxed if no force is over 0.15 eV/Å. A learned potential proposes how the ions follow a strain or a field, and directions in which it slides are pinned. That can leave one cell's modulus a fifth too high. The moduli are Voigt's averages, an upper bound. Neighbours are counted within 0.4 Å of the sum of their covalent radii but not across four-membered rings, and their means are over the atoms other than hydrogen. The mean bond length averages each kind of bond's median, and leaves out bonds to hydrogen. The formation energy is from the elements' crystals and molecules, whose runs had their own cutoff and k-meshes, with no correction. The electrons' responses are plain r²SCAN's. The spectrum is of independent electrons on a finer mesh, with the empty bands raised by HSE06's shift. The index is at 633 nm, from ε∞ in a finite field, with that spectrum's dispersion. A defect's absorption can pull a cell's index below √ε∞.", "check_against_measurements": {"summary": "Against measurements on deposited films, at their measured densities, this method's mean error, and its root-mean-square error in a change, were: Young's modulus 15% high and 31% (9 cases, and 4 with no value); index 31% high and 76% (10 cases, and 7 with no value); dielectric constant κ 4% low and 23% (13 cases, and 1 with no value). Over amorphous materials of all sorts, they were 1% high and 2% for 50 bond lengths, and 1% high and 13% for 53 coordination numbers. The index did no better than predicting no change. No formation energy or thermal conductivity was compared.", "properties": {"Young's modulus": {"bar": "missed, with an error in a change of 31%, against a bar of 22% and 143% for predicting no change", "least_change_taken_as_resolved": "37%"}, "dielectric constant κ": {"bar": "missed, with an error in a change of 23%, against a bar of 15% and 40% for predicting no change", "least_change_taken_as_resolved": "27%"}, "mean bond length": {"bar": "missed, with an error in a change of 2.7% among films, against a bar of 2% and 22% for predicting no change", "least_change_taken_as_resolved": "4%"}, "mean coordination number": {"bar": "missed, with an error in a change of 13% (15% among films), against a bar of 10% and 69% for predicting no change", "least_change_taken_as_resolved": "17%"}}, "failed": {"refractive index": "an error in a change of 76%, against a bar of 3.5% and 18% for predicting no change"}}, "caution": "Some of these results are doubtful; see the notes after them.", "density_g_per_cm3": {"mean": 1.725, "standard_error": 0.0, "cells": 4}, "youngs_modulus_gpa": {"mean": 137.538, "standard_error": 1.47, "cells": 4}, "mean_coordination": {"mean": 6.031, "standard_error": 0.023, "cells": 4}, "mean_bond_length_angstrom": {"mean": 1.787, "standard_error": 0.002, "cells": 4}, "formation_energy_ev_per_atom": {"mean": 0.094, "standard_error": 0.012, "cells": 4}, "pressure_gpa": {"mean": -0.732, "standard_error": 0.82, "cells": 4}, "reuss_lower_bound_on_youngs_modulus_gpa": 105.997, "neighbours": {"B": {"B": {"number": 5.653, "median_distance_angstrom": 1.787}, "H": {"number": 0.378, "median_distance_angstrom": 1.188}}, "H": {"B": {"number": 1.08, "median_distance_angstrom": 1.188}}}, "notes_on_the_results": {"known_limit": "A later test found that the cells of amorphous B₇₄H₂₆ at 1.725 g/cm³ (a packing of 81) have partly unmixed. On average, B is 93% of the atoms in a cell's richer half and 51% in the other, where a random mix would give about 81% and 68%. The means over the cells may therefore depend on their size, and needn't be a uniform film's. ", "remarks": ["At this density 2 of the 6 melts ended with a large hole, or with no network that runs through the cell in all three directions, and are left out.", "Cell 2 gave no response to a field. Its ε∞ was very uneven or far too large, as a level in the gap can make it, and is left out.", "Cell 3 gave no response to a field. Its gap in r²SCAN is under 0.25 eV, which is too narrow for a finite field.", "HSE06's highest filled and lowest empty levels at Γ, which may be a defect's, lie 1.16, 0.43 eV apart in the cells. It puts the six levels on each side of the gap 0.55 eV further apart, on average, than r²SCAN does."]}, "run_times": ["melt and quenches on learned NEPs in LAMMPS, and an anneal on PET-MAD-S 1.6, 6 runs (120 to 122 atoms): 3,674 to 7,812 s each on 4 vCPUs (AMD EPYC, Intel Xeon).", "r²SCAN+rVV10 relaxation in VASP, 4 runs (120 to 122 atoms): 479 to 1,017 s each on 16 vCPUs (AMD EPYC).", "r²SCAN response to a field in VASP (120 atoms): 1,106 s on 16 vCPUs (Intel Xeon).", "a step, with no result: 2,817 s on 16 vCPUs (AMD EPYC).", "r²SCAN+rVV10 force constants in VASP (120 atoms): 530 s on 16 vCPUs (AMD EPYC).", "r²SCAN+rVV10 elastic constants in VASP, 4 runs (120 to 122 atoms): 621 to 978 s each on 16 vCPUs (AMD EPYC, Intel Xeon).", "HSE06 levels in VASP, 2 runs (120 atoms): 51 to 62 s each on 16 vCPUs (AMD EPYC).", "r²SCAN optical spectrum in VASP, 2 runs (120 atoms): 244 to 284 s each on 16 vCPUs (AMD EPYC).", "r²SCAN response to a field in VASP, with no result: 149 s on 16 vCPUs (AMD EPYC)."]}